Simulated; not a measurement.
{"formula": "LaRhIrGe2", "space_group": "P4/nmm", "property": "Mössbauer parameters", "of": {"nucleus": "193Ir"}, "method": {"name": "r²SCAN", "program": "dft", "known_error": "These runs use's own PAW data, which differ from the ground state's."}, "notes": ["Spin–orbit coupling is left out, which can move the gradients at and beside Ir. In our tests it moved some heavy elements' by next to nothing, and Bi's in Bi₂Se₃ by over half."], "values": {"sites": {"Ir": {"isomer_shift_mm_per_s": 0.73, "quadrupole_splitting_mm_per_s": -0.61, "Vzz_1e21_V_per_m2": -3.98, "asymmetry": 0, "Vzz_axis": "along c (towards a neighbouring Ge)"}}}, "structure": {"origin_choice": 2, "cell": {"a": 4.312, "c": 10.061}, "sites": [["La", "2c", 0.25, 0.25, 0.2562], ["Rh", "2a", 0.75, 0.25, 0], ["Ir", "2c", 0.25, 0.25, 0.6274], ["Ge", "2b", 0.75, 0.25, 0.5], ["Ge", "2c", 0.25, 0.25, 0.8729]], "relaxed_in": "r²SCAN", "starting_structure": "a calculated one from the Open Quantum Materials Database"}, "ground_state": {"method": "r²SCAN", "program": "dft", "energy_above_hull_meV_per_atom": 0, "magnetic_order": "none"}, "notes_on_the_results": {"notes": ["The parameters are for atoms at rest. Velocities are for the γ ray of 73 keV. The splitting has the sign of eQVzz, for the ground level's tabulated quadrupole moment Q of +751 mb (Stone, IAEA, INDC(NDS)-0833, 2021).", "By Löwdin's projections in the DFT code, Ir's d orbitals hold 8.09 electrons, and dxy + dx²−y² − (dxz + dyz)/2 − dz² is −0.07, with z along the axis of Vzz. These counts move charge from anions to cations, so they compare only between sites with like neighbours, and to about 0.03 electron. A positive imbalance makes Vzz more positive, but uneven p orbitals, which aren't counted, often outweigh it.", "The isomer shift is against Ir metal, from the density at the nucleus by a straight line that is fitted to the measured shifts of 7 sites. So few sites make the known error itself unsure, and five of them are complex ions, which we calculated in salts of our own choice."]}, "run_times": {"this_property": ["r²SCAN single point with electric field gradients (10 atoms, 2,250 k-points): 2.9 min on 4 vCPUs (Intel Xeon).", "r²SCAN single point with electric field gradients on a coarser k-mesh as a check (10 atoms, 968 k-points): 97 s on 4 vCPUs (Intel Xeon).", "r²SCAN single point (10 atoms, 486 k-points): 25 s on 4 vCPUs (AMD EPYC).", "Together these used 20 vCPU-minutes."]}}